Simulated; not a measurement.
{"formula": "MgPd2PtO6", "space_group": "Cmmm", "property": "point defect", "of": {"defect": "interstitial O"}, "method": {"name": "HSE06 supercell at one k-point, with the atoms held where r²SCAN left them after a search in PBEsol, and corrected for its size", "program": "VASP 6.6.1, with our DFT code for the band gap and the permittivities, and pydefect 0.10.1 for the correction", "known_error": "This sort of defect wasn't checked systematically, but donors' levels deeper than 0.1 eV were 0.3 eV from measured ones on average, and anion vacancies' 0.5 eV; those tests had no host whose gap r²SCAN closes."}, "notes": ["Charges from +2 to −2 were calculated, in a supercell of 80 atoms whose images lie 9.5 Å apart. There, at one mean-value k-point, away from Γ, VASP relaxed 19 defect structures with PBEsol, and then, with r²SCAN, the best at each charge that the defect held. A relaxation stops, often at its first step in the second functional, once it is predicted to gain under 4 meV more in the first or 8 meV in the second, and that gain is counted. One that runs out of steps may have up to 50 meV left. The size correction (after Kumagai and Oba) uses a static permittivity of 18 to 28 by axis, from our DFT code's perturbation theory with r²SCAN. That functional gives this crystal a direct gap of only 0.07 eV, so the permittivity is a rough one, from a coarse k-mesh that avoids the points of high symmetry.", "Only its likeliest places were calculated, so a lower one may have been missed. Only the nearest neighbours are listed, so longer bonds may be left out."], "caution": "Some of these results are doubtful; see the notes after them.", "values": {"host_band_gap_eV": 0.49, "stable_charges": [0], "transition_levels": []}, "structure": {"cell": {"a": 7.094, "b": 9.887, "c": 3.153}, "sites": [["Mg", "2a", 0, 0, 0], ["Pd", "4f", 0.25, 0.25, 0.5], ["Pt", "2b", 0.5, 0, 0], ["O", "4j", 0, 0.149, 0.5], ["O", "8p", 0.2101, 0.3737, 0]], "relaxed_in": "r²SCAN", "starting_structure": "a calculated one from the Open Quantum Materials Database"}, "ground_state": {"method": "r²SCAN", "program": "our DFT code", "energy_above_hull_meV_per_atom": 39, "magnetic_order": "none"}, "notes_on_the_results": {"notes": ["VASP then ran HSE06 on three of the defect's structures and on the perfect cell, with the atoms held. Those are the states that were stable in r²SCAN or might become so, and the hybrid hasn't tested any other charge. The valence-band top is the perfect cell's highest level, moved by r²SCAN's step from its k-point to the true top, and the gap of 0.5 eV is HSE06's by our DFT code. Spin–orbit coupling is left out, and may narrow that gap by up to a few tenths of an eV.", "The defect is neutral at every Fermi level, with no level found in the gap. No positive state was found to be stable in the gap (though the crossing (+2/0) lies only 0.16 eV inside the valence band). No negative state was found to be stable in the gap.", "Counting from the valence-band top, the study from r²SCAN's energies, in the same gap, has (+2/0) at 0.01 eV.", "At a charge of 0, it has 1 O at 1.41 Å.", "At a charge of 0, HSE06 leaves a force of 1.6 eV/Å, net of any in the perfect cell, on an atom, so that state might gain up to some tenths of an eV by relaxing.", "In r²SCAN the crystal's bands meet or nearly do, so its step to the valence-band top is rough.", "The remaining notes are on the crystal's structure and ground state.", "In r²SCAN, a gap as narrow as this crystal's is often half the real one, or less.", "Spin–orbit coupling takes the ground state's density of states at the Fermi level from 0.00 to 0.06 per eV per atom."]}, "run_times": {"this_property": ["Our DFT code, r²SCAN single point, 2 runs (10 atoms): 8 s (105 k-points) and 12 s (360 k-points) on 4 vCPUs (AMD EPYC).", "Our DFT code, HSE06 single point with band energies, 2 runs (10 atoms, 150 k-points, bands at 4 k-points): 76 to 77 s each on 16 vCPUs (AMD EPYC).", "Our DFT code, HSE06 single point (10 atoms, 150 k-points): 38 s on 16 vCPUs (AMD EPYC).", "Our DFT code, r²SCAN single point with band energies (10 atoms, 189 k-points, bands at 4 k-points): 9 s on 4 vCPUs (AMD EPYC).", "Our DFT code, r²SCAN DFPT permittivity and Born charges with their ground state (10 atoms, 105 k-points): 1.7 min on 16 vCPUs (AMD EPYC).", "Our DFT code, r²SCAN DFPT Γ-point phonons with their ground state (10 atoms, 105 k-points): 9.4 min on 16 vCPUs (AMD EPYC).", "pydefect, finite-size charge corrections, 19 runs: 2 to 3 s each on 4 vCPUs, summing to 40 s.", "Its runs, timed or not, include those on the perfect crystal, and the semilocal search for the defect's structures."]}}